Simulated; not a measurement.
{"formula": "Ni15Al4Sn", "space_group": "P4/mmm", "property": "magnetic moments under pressure", "method": {"name": "r²SCAN, from cells of slightly less and more volume with the shape and atoms relaxed, at 0 K", "program": "dft", "known_error": "In our tests of r²SCAN on three strongly magnetic metals, the net moment's fall with pressure was within 12% of the measured one in two of them, but three times too small in YFe₂, and in 29 crystals whose d ln m/d ln V was 1 or more, another meta-GGA found no magnetic order in half, and typically differed by a factor of two in the rest."}, "notes": ["The values leave out spin–orbit coupling."], "caution": "The crystal's structure or ground state is in some doubt; see the notes after the results.", "values": {"log_moment_slope_with_log_volume": 1.1, "hydrostatic_bulk_modulus_GPa": 198}, "structure": {"cell": {"a": 3.569, "c": 17.721}, "sites": [["Ni", "1a", 0, 0, 0], ["Ni", "2e", 0, 0.5, 0.5], ["Ni", "2g", 0, 0, 0.2056], ["Ni", "2g", 0, 0, 0.402], ["Ni", "4i", 0, 0.5, 0.1085], ["Ni", "4i", 0, 0.5, 0.304], ["Al", "2h", 0.5, 0.5, 0.2062], ["Al", "2h", 0.5, 0.5, 0.4021], ["Sn", "1c", 0.5, 0.5, 0]], "relaxed_in": "r²SCAN", "starting_structure": "a calculated one from the Materials Project"}, "ground_state": {"method": "r²SCAN", "program": "dft", "energy_above_hull_meV_per_atom": 8, "magnetic_order": "ferromagnetic", "kind_of_order_is_decided_in_this_method": false}, "notes_on_the_results": {"notes": ["With 2% less and more volume (steps of 0.02 in ln V), and the shape and atoms relaxed, in the same magnetic order, the pressure changes by +4.15 and −3.78 GPa, which is a bulk modulus of 198 GPa. Each 1% of volume changes a by 0.33% and c by 0.35%.", "The integral of the spin density's size, which is 0.30 μB per atom, changes by −2.16% when squeezed and by +2.23% when stretched, so d ln m/d ln V is 1.10. The net moment changes by −0.053 and +0.055 μB per formula unit.", "The remaining notes are on the crystal's structure and ground state.", "The magnetic order is undecided, since the lowest states are too close to rank with confidence. DFT often gives a metal weak moments that the real one lacks, so this one's may not be real."]}, "run_times": {"this_property": ["r²SCAN relaxation in a fixed cell, 7 runs (20 atoms, 392 k-points, spin-polarised): from 53 s to 99 s (both of those: 3 steps) on 16 vCPUs (Intel Xeon), summing to 8.9 min."]}}